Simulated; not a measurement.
{"formula": "NiPtO4", "space_group": "Cmmm", "property": "lattice thermal conductivity", "of": {"temperature_K": 300}, "method": {"name": "the phonons' Boltzmann equation with three-phonon, four-phonon and isotope scattering but none by electrons or spins, and wave-like tunnelling between branches, on forces from r²SCAN+U", "program": "The DFT code, phono3py 4.13 and FourPhonon 1.3, with our own scripts for the force constants", "known_error": "In our test of r²SCAN near 300 K on 44 crystals that are bonded in three dimensions, it lay typically 13% above single crystals' measured values and 50% above polycrystals', and one in ten was off by a factor of 2. None of those was a metal or a magnet, or held hydrogen."}, "notes": ["Ni and Pt are ordered here on sites with like surroundings, over which a real sample may mix them at random. The conductivity is the ordered model's. Scattering by disorder is left out, so the disordered alloy's may be several times lower, above all where it mixes unlike masses.", "The conductivity is a mean over directions, for the perfect lattice as it is at 0 K, whether or not that survives to this temperature.", "The force constants were fitted to the forces in 76 randomly displaced supercells, without the long-range forces of Born charges, which need a gap.", "The forces are those of the antiferromagnetic state that was calculated, at 0 K. Heat that the spins carry is left out, and so is their scattering of phonons. That scattering would lower the lattice's part, above all where the spins are disordered.", "The strongest bonds set the cubic forces' share, which says little of a loosely held atom.", "The carriers' medians are weighted by the heat that each mode carries, and that of the free path needn't be the product of the other two. These medians follow whichever modes still carry the heat, so more scattering can raise them.", "The carriers' speed along a direction is only its part that way, and the figures that name no direction are of the mean.", "Branches are counted from the lowest at each wavevector.", "The phonons' mesh has 2,142 wavevectors, and a listed mode's share of the heat is that of all its equivalent wavevectors together. The modes nearest Γ also stand for the longer waves that the mesh misses, so their shares, and those of the lowest frequencies, depend on the mesh.", "The grains' walls are taken to scatter every phonon. The values by axis within one grain include tunnelling.", "An element's sites are numbered in the order in which the structure lists them.", "The heat capacity and the diffusivity too are the vibrations' alone.", "The supercells' electrons are smeared by 0.2 eV, which weakens any anomaly that comes from the Fermi surface.", "Wavevectors q are in the reciprocal axes of the conventional cell.", "The values leave out spin–orbit coupling.", "The remaining notes are on the crystal's structure and ground state.", "The magnetic orders were compared without spin–orbit coupling, which is strong on Pt, and can change which is lowest.", "r²SCAN+U can choose the wrong magnetic order, or give one to a crystal that really has none."], "caution": "Some of these results are doubtful; see the notes after them.", "values": {"conductivity_W_per_m_K": 37, "conductivity_by_axis_W_per_m_K": {"a": 23, "b": 14, "c": 73}, "isotopically_pure_conductivity_W_per_m_K": 37, "conductivity_in_100_nm_grains_W_per_m_K": 21, "conductivity_by_axis_within_one_100_nm_grain_W_per_m_K": {"a": 13, "b": 7.3, "c": 44}, "frequency_below_which_heat_is_carried_in_100_nm_grains_cm-1": {"50%": 128, "90%": 252}, "percent_of_heat_by_the_lowest_three_branches_in_100_nm_grains": 77, "lattice_thermal_diffusivity_mm2_per_s": 13, "isochoric_heat_capacity_MJ_per_m3_K": 2.91, "heat_carriers": {"median_free_path_nm": 64, "median_speed_km_per_s": 3.3, "median_lifetime_ps": 19, "percent_of_heat_capacity_that_carries_half_the_heat": 3.9}, "heat_carriers_along_the_best_direction": {"median_speed_km_per_s": 3.1, "median_lifetime_ps": 18, "percent_of_heat_capacity_that_carries_half_the_heat": 3.2}, "heat_carriers_along_the_worst_direction": {"median_speed_km_per_s": 2.1, "median_lifetime_ps": 21, "percent_of_heat_capacity_that_carries_half_the_heat": 0.77}, "frequency_below_which_heat_is_carried_cm-1": {"50%": 110, "90%": 203}, "percent_of_heat_by_frequency_cm-1": {"0 to 50": 17, "50 to 100": 27, "100 to 150": 30, "150 to 200": 15, "200 to 250": 4, "250 to 300": 2, "over 300": 4}, "percent_of_heat_by_branch": {"1": 32, "2": 29, "3": 24, "4": 4, "5": 3, "6": 1, "7 to 18": 7}, "modes_that_carry_the_most_heat": [{"branch": 1, "at": "q = (0, 0, 1/17)", "equivalent_wavevectors": 2, "frequency_cm-1": 20, "speed_km_per_s": 3.2, "lifetime_ps": 570, "percent_of_heat": 1.9}, {"branch": 2, "at": "q = (0, 1/7, 0)", "equivalent_wavevectors": 2, "frequency_cm-1": 23, "speed_km_per_s": 3.1, "lifetime_ps": 510, "percent_of_heat": 1.9}, {"branch": 3, "at": "q = (0, 0, 1/17)", "equivalent_wavevectors": 2, "frequency_cm-1": 45, "speed_km_per_s": 7.0, "lifetime_ps": 88, "percent_of_heat": 1.4}, {"branch": 2, "at": "q = (1/9, 0, 0)", "equivalent_wavevectors": 2, "frequency_cm-1": 19, "speed_km_per_s": 3.3, "lifetime_ps": 370, "percent_of_heat": 1.1}, {"branch": 2, "at": "q = (0, 0, 1/17)", "equivalent_wavevectors": 2, "frequency_cm-1": 23, "speed_km_per_s": 3.6, "lifetime_ps": 270, "percent_of_heat": 1.1}, {"branch": 2, "at": "q = (1/9, 0, 1/17)", "equivalent_wavevectors": 4, "frequency_cm-1": 40, "speed_km_per_s": 4.5, "lifetime_ps": 90, "percent_of_heat": 0.9}, {"branch": 1, "at": "q = (1/9, 1/7, 0)", "equivalent_wavevectors": 4, "frequency_cm-1": 30, "speed_km_per_s": 3.1, "lifetime_ps": 160, "percent_of_heat": 0.9}, {"branch": 3, "at": "q = (1/9, 1/7, 2/17)", "equivalent_wavevectors": 8, "frequency_cm-1": 99, "speed_km_per_s": 6.3, "lifetime_ps": 22, "percent_of_heat": 0.7}], "heat_capacity_weighted_anharmonic_linewidth_percent_of_frequency": 0.71, "cubic_forces_at_classical_thermal_displacements_percent_of_harmonic": 13, "four_phonon_percent_of_heat_carrying_phonons_scattering": 10, "tunnelling_percent_of_conductivity": 0}, "structure": {"cell": {"a": 6.256, "b": 6.513, "c": 3.072}, "sites": [["Ni", "2a", 0, 0, 0], ["Pt", "2c", 0.5, 0, 0.5], ["O", "4h", 0.1961, 0, 0.5], ["O", "4i", 0, 0.3091, 0]], "relaxed_in": "r²SCAN+U (U = 2.4 eV on Ni)", "starting_structure": "a calculated one from the Open Quantum Materials Database"}, "ground_state": {"method": "r²SCAN+U", "program": "dft", "energy_above_hull_meV_per_atom": 40, "magnetic_order": "antiferromagnetic"}, "notes_on_the_results": {"notes": ["In r²SCAN+U the crystal has no gap, or one of under 0.1 eV. Heat that electrons carry, which is most of a good metal's, is left out, and so is their scattering of phonons. In our test, InAs, InSb and black phosphorus, whose calculated gaps are under 0.1 eV, came within 13% of their measured conductivities. Cu, TiC and θ-TaN came within 15% of the lattice's part in published calculations that have that scattering, but W was 4 times as high. Al was about 2 to 3.5 times as high as published even without it. TiN, HfN, TaC and NbC, which were checked for their high values, were 4 to 9 times as high as published lattice parts.", "The conductivity would be 17% higher without four-phonon scattering, and 5% lower in the relaxation-time approximation.", "Our own correction for the longest sound waves, which phono3py's mesh samples poorly, gives 6% of the conductivity.", "By the fitted force constants, the lowest optical mode at Γ is 86 cm⁻¹, with 100% of its kinetic energy on O (60% on O1 and 40% on O2); and the lowest mode of the waves that double the cell, at the zone-boundary point q = (1, 0, 0), is 74 cm⁻¹, moving the atoms mostly along a, with 67% of its kinetic energy on Pt, 17% on Ni and 16% on O. A mode can be low because its atoms are heavy, so these shares needn't show which atom is held most loosely.", "A separate calculation of its harmonic spectrum, by frozen waves, found no imaginary mode at its own wavevectors.", "The remaining notes are on the crystal's structure and ground state.", "The crystal comes out as a metal with its U, which suits insulators: a U favours moments, and an order of charges or orbitals that would open a gap can be missed."]}, "run_times": {"this_property": ["Drawing of randomly displaced supercells: 2 s on 4 vCPUs (Intel Xeon).", "r²SCAN+U single point, 80 runs (spin-polarised): from 34 s (36 atoms, 48 k-points) to 2.5 min (60 atoms, 4×4×4 k-mesh) on 16 vCPUs (AMD EPYC), summing to 85 min.", "phono3py and FourPhonon, phonon Boltzmann transport with three-phonon scattering and randomly sampled four-phonon processes, after a fit of force constants to given forces (6 atoms, 2,142 three-phonon q-points): 4.2 min on 16 vCPUs (AMD EPYC).", "Together these used 24 vCPU-hours."]}}